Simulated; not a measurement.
{"formula": "SrAuF6", "space_group": "P-1", "property": "Mössbauer parameters", "of": {"nucleus": "197Au"}, "method": {"name": "r²SCAN", "program": "dft", "known_error": "Those of linear gold(I) were 11 to 38% too small, and those of square-planar gold(III) up to 1.9 mm/s off, most of all where the measured one is near zero. These runs use the DFT code's usual PAW data, as the ground state did."}, "notes": ["The hyperfine field rests on the calculated magnetic order, leaves out its orbital and dipolar parts, which can be as large, and isn't given as a value. It has hardly been tested at this nucleus, and may be several times off.", "Spin–orbit coupling is left out, which can move the gradients at and beside Au. In our tests it moved some heavy elements' by next to nothing, and Bi's in Bi₂Se₃ by over half.", "The gradients are those of the magnetic state, whose order, uneven filling of the orbitals or slight distortion can give a site a gradient or an asymmetry that the structure's symmetry forbids.", "The remaining notes are on the crystal's structure and ground state.", "r²SCAN can choose the wrong magnetic order, or give one to a crystal that really has none."], "caution": "The crystal's structure or ground state is in some doubt; see the notes after the results.", "structure": {"cell": {"a": 4.472, "b": 4.907, "c": 6.113, "alpha": 99.79, "beta": 126.64, "gamma": 83.08}, "sites": [["Sr", "1a", 0, 0, 0], ["Au", "1g", 0, 0.5, 0.5], ["F", "2i", 0.1182, 0.5643, 0.2559], ["F", "2i", 0.2822, 0.1548, 0.5415], ["F", "2i", 0.4178, 0.7561, 0.8646]], "relaxed_in": "r²SCAN", "starting_structure": "a calculated one from the Open Quantum Materials Database"}, "values": {"sites": {"Au": {"isomer_shift_mm_per_s": null, "quadrupole_splitting_mm_per_s": -2.38, "Vzz_1e21_V_per_m2": -22.4, "asymmetry": 0.19, "Vzz_axis": "towards a neighbouring F", "contact_hyperfine_field_T": null}}}, "ground_state": {"method": "r²SCAN", "program": "dft", "energy_above_hull_meV_per_atom": 26, "magnetic_order": "antiferromagnetic"}, "notes_on_the_results": {"notes": ["The parameters are for atoms at rest. Velocities are for the γ ray of 77.3 keV. The splitting has the sign of eQVzz, for the ground level's tabulated quadrupole moment Q of +547 mb (Stone, IAEA, INDC(NDS)-0833, 2021).", "At Au the isomer shift comes out as −1.25 mm/s.", "At Au the calculation gives a contact hyperfine field of size 33.8 T.", "By Löwdin's projections in the DFT code, Au's d orbitals hold 8.54 electrons, and dxy + dx²−y² − (dxz + dyz)/2 − dz² is −0.48, with z along the axis of Vzz. These counts move charge from anions to cations, so they compare only between sites with like neighbours, and to about 0.03 electron. A positive imbalance makes Vzz more positive, but uneven p orbitals, which aren't counted, often outweigh it.", "The isomer shift is against a source in Pt, from the density at the nucleus by a straight line that is fitted to the measured shifts of 12 sites. It misses those by nearly a fifth of their range, so the shift isn't given as a value.", "The remaining notes are on the crystal's structure and ground state.", "The crystal's relaxation moved far from the starting structure.", "Without a U, the gap in r²SCAN of a compound with moments on an open d shell can be several times too narrow."]}, "run_times": {"this_property": ["r²SCAN single point with electric field gradients (16 atoms, 192 k-points, spin-polarised): 42 s on 16 vCPUs (Intel Xeon).", "r²SCAN single point (16 atoms, 192 k-points, spin-polarised): 28 s on 16 vCPUs (AMD EPYC).", "Together these used 19 vCPU-minutes."]}}